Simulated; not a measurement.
{"formula": "Ca2Cr3O8", "space_group": "P-1", "property": "phonon spectrum", "method": {"name": "harmonic phonons by finite displacements in r²SCAN+U", "program": "The DFT code for the forces and phonopy 4.13 for the interpolation, with our own scripts for the force constants and sums", "known_error": "In our tests of r²SCAN on magnetic insulators, mostly with a U, the highest optical frequency at Γ, without any longitudinal shift, was typically 1% from the measured one and at worst 35% (17 crystals), and the entropy, which lacks the spins' part, up to 22% too low (4)."}, "notes": ["The force constants are from frozen waves at 8 distinct wavevectors, on a superlattice that is at least 9 Å across.", "The LO–TO splitting is from Born charges and ε∞ found by perturbation theory with PBEsol+U, on the crystal as relaxed in PBEsol+U, with a U of 2.8 eV on Cr, so the longitudinal modes and the highest frequency are less sure than the rest.", "The optical frequencies at Γ are without the shift of the longitudinal modes.", "On a superlattice under 10 Å across the displacements may be off by 5% or more, since it has few of the long waves on which they rest.", "The sums over the modes are given whether or not the crystal survives to each temperature, and leave out anharmonicity, thermal expansion and the spins' part.", "An instability between the calculated wavevectors could be missed, as could a weak one to a uniform strain.", "The Debye temperature is that of a Debye spectrum with the same mean frequency, and can lie far from the usual one, which rests on the sound waves.", "The dispersion's lines are in the reciprocal axes of the conventional cell, and run from Γ up to the wave that doubles the primitive cell. A point with * is interpolated, which is least sure for the lowest branches, and can make a real mode imaginary. At ζ = 0 the longitudinal modes have their shift for that direction. On a superlattice under 10 Å across, a low mode with * can be off by half or more, as one was in our test of HfVGe.", "Wavevectors q are in the reciprocal axes of the conventional cell.", "The remaining notes are on the crystal's structure and ground state.", "r²SCAN+U can choose the wrong magnetic order, or give one to a crystal that really has none.", "With a U, an order of the d orbitals can distort a crystal far more than it really does."], "caution": "Some of these results are doubtful; see the notes after them.", "structure": {"cell": {"a": 4.985, "b": 5.915, "c": 6.242, "alpha": 61.92, "beta": 72.04, "gamma": 89.63}, "sites": [["Ca", "2i", 0.1707, 0.723, 0.5475], ["Cr", "1a", 0, 0, 0], ["Cr", "2i", 0.4896, 0.2631, 0.9958], ["O", "2i", 0.1051, 0.6841, 0.1921], ["O", "2i", 0.1124, 0.1176, 0.2048], ["O", "2i", 0.408, 0.0969, 0.8022], ["O", "2i", 0.4621, 0.5917, 0.7924]], "relaxed_in": "r²SCAN+U (U = 1 eV on Cr)", "starting_structure": "a calculated one from the Alexandria database"}, "values": {"has_imaginary_modes": false, "highest_frequency_cm-1": 741, "optical_frequencies_at_gamma_cm-1": [172, 186, 193, 210, 225, 231, 247, 247, 255, 264, 280, 296, 313, 333, 360, 377, 386, 406, 419, 426, 435, 440, 459, 477, 491, 497, 509, 539, 548, 569, 589, 601, 621, 650, 673, 703], "highest_longitudinal_frequency_at_gamma_cm-1": 729, "frequencies_at_zone_boundary_cm-1": {"q = (0, 0, 1/2)": [75, 90, 148, 166, 176, 181, 214, 218, 235, 239, 259, 269, 269, 288, 296, 312, 324, 358, 373, 381, 402, 421, 432, 440, 440, 458, 479, 493, 495, 516, 529, 563, 575, 588, 607, 649, 654, 712, 741], "q = (1/2, 1/2, 1/2)": [93, 126, 144, 154, 172, 180, 195, 207, 216, 239, 255, 260, 292, 295, 322, 330, 343, 347, 355, 366, 375, 423, 427, 445, 460, 468, 474, 499, 525, 533, 536, 573, 591, 601, 623, 642, 657, 680, 681], "q = (0, 1/2, 0)": [95, 108, 125, 161, 183, 193, 203, 211, 231, 234, 244, 265, 274, 282, 304, 326, 346, 358, 371, 377, 398, 412, 440, 446, 451, 479, 482, 491, 497, 519, 560, 564, 565, 598, 617, 648, 650, 702, 716], "q = (1/2, 1/2, 0)": [96, 145, 147, 157, 177, 184, 198, 211, 218, 247, 248, 255, 293, 298, 312, 324, 335, 343, 354, 368, 389, 416, 424, 441, 461, 468, 468, 514, 518, 533, 559, 563, 576, 586, 626, 628, 656, 686, 708], "q = (0, 1/2, 1/2)": [99, 108, 124, 152, 166, 194, 206, 221, 221, 238, 255, 259, 274, 278, 306, 323, 343, 358, 364, 377, 401, 417, 444, 446, 452, 471, 478, 489, 496, 545, 550, 568, 588, 597, 622, 629, 649, 687, 692], "q = (1/2, 0, 1/2)": [113, 115, 129, 142, 164, 181, 192, 222, 231, 241, 247, 268, 275, 290, 307, 312, 321, 333, 358, 371, 409, 424, 430, 437, 456, 464, 491, 493, 511, 541, 545, 572, 573, 578, 632, 642, 658, 696, 709], "q = (1/2, 0, 0)": [121, 130, 144, 148, 156, 176, 187, 228, 228, 243, 244, 272, 277, 295, 308, 320, 322, 326, 358, 366, 406, 427, 430, 444, 457, 462, 493, 495, 504, 532, 544, 578, 584, 592, 630, 650, 652, 675, 691]}, "dispersion_cm-1": {"(ζ, 0, 0)": {"ζ = 0": [0, 0, 0, 175, 186, 195, 210, 225, 231, 247, 253, 264, 270, 280, 313, 326, 334, 370, 377, 386, 406, 426, 435, 440, 451, 459, 478, 491, 503, 528, 539, 562, 569, 601, 621, 650, 660, 674, 703], "ζ = 1/4*": [66, 73, 126, 166, 176, 191, 200, 216, 222, 238, 246, 260, 276, 294, 316, 322, 331, 345, 362, 385, 405, 425, 433, 444, 449, 468, 481, 496, 503, 528, 543, 564, 578, 606, 616, 648, 661, 674, 698], "ζ = 1/2": [121, 130, 144, 148, 156, 176, 187, 228, 228, 243, 244, 272, 277, 295, 308, 320, 322, 326, 358, 366, 406, 427, 430, 444, 457, 462, 493, 495, 504, 532, 544, 578, 584, 592, 630, 650, 652, 675, 691]}, "(0, ζ, 0)": {"ζ = 0": [0, 0, 0, 173, 186, 196, 210, 230, 231, 247, 247, 264, 273, 280, 297, 313, 338, 360, 377, 402, 406, 426, 435, 440, 443, 459, 491, 496, 501, 522, 539, 561, 569, 601, 604, 634, 650, 703, 713], "ζ = 1/4*": [58, 62, 119, 157, 177, 199, 209, 214, 227, 235, 257, 262, 281, 283, 296, 324, 342, 359, 368, 392, 402, 421, 438, 443, 448, 462, 486, 496, 502, 517, 554, 562, 566, 595, 616, 640, 650, 702, 716], "ζ = 1/2": [95, 108, 125, 161, 183, 193, 203, 211, 231, 234, 244, 265, 274, 282, 304, 326, 346, 358, 371, 377, 398, 412, 440, 446, 451, 479, 482, 491, 497, 519, 560, 564, 565, 598, 617, 648, 650, 702, 716]}, "(0, 0, ζ)": {"ζ = 0": [0, 0, 0, 173, 186, 193, 210, 231, 234, 247, 247, 264, 278, 280, 313, 319, 354, 371, 377, 386, 406, 419, 426, 437, 440, 459, 477, 491, 501, 510, 539, 548, 569, 601, 607, 640, 650, 703, 722], "ζ = 1/4*": [40, 61, 113, 166, 181, 193, 199, 225, 234, 240, 256, 265, 277, 282, 303, 320, 347, 358, 375, 383, 405, 420, 429, 439, 440, 458, 479, 491, 498, 513, 533, 558, 572, 592, 609, 643, 654, 707, 733], "ζ = 1/2": [75, 90, 148, 166, 176, 181, 214, 218, 235, 239, 259, 269, 269, 288, 296, 312, 324, 358, 373, 381, 402, 421, 432, 440, 440, 458, 479, 493, 495, 516, 529, 563, 575, 588, 607, 649, 654, 712, 741]}}, "density_of_states": {"bin_width_cm-1": 40, "percent_of_modes": [0, 1, 3, 5, 8, 8, 8, 6, 8, 5, 8, 7, 7, 5, 7, 4, 4, 4, 0]}, "mean_frequency_cm-1": 387, "mean_frequency_by_element_cm-1": {"Ca": 227, "Cr": 326, "O": 450}, "debye_temperature_of_the_mean_frequency_K": 742, "widest_gap_cm-1": 7, "branch_groups": [{"branches": 37, "range_cm-1": [0, 665], "kinetic_energy_percent": {"O": 60, "Cr": 23, "Ca": 16}}, {"branches": 2, "range_cm-1": [672, 741], "kinetic_energy_percent": {"O": 82, "Cr": 17}}], "zero_point_energy_meV_per_atom": 71.9, "vibrational_free_energy_meV_per_atom": {"50 K": 72, "100 K": 71, "200 K": 65, "298 K": 51, "600 K": -24, "1000 K": -179}, "vibrational_entropy_J_per_K_mol_atoms": {"50 K": 0.6, "100 K": 2.9, "200 K": 9.7, "298 K": 16.2, "600 K": 30.9, "1000 K": 43.0}, "isochoric_heat_capacity_J_per_K_mol_atoms": {"50 K": 1.5, "100 K": 5.9, "200 K": 14.0, "298 K": 18.5, "600 K": 23.0, "1000 K": 24.2}, "isochoric_specific_heat_at_298_K_J_per_g_K": 0.659, "mean_on_site_force_constant_N_per_m": {"Ca": 137, "Cr": 409, "O": 213}, "rms_displacement_along_one_axis_at_298_K_Å": {"Ca": 0.077, "Cr": 0.065, "O": 0.078}, "rms_displacement_along_one_axis_at_0_K_Å": {"Ca": 0.046, "Cr": 0.037, "O": 0.054}, "rms_displacement_by_axis_at_298_K_Å": {"Ca": {"a": 0.081, "b": 0.079, "c": 0.078}, "Cr": {"a": 0.061, "b": 0.066, "c": 0.068}, "O": {"a": 0.077, "b": 0.077, "c": 0.079}}}, "ground_state": {"method": "r²SCAN+U", "program": "dft", "energy_above_hull_meV_per_atom": 63, "magnetic_order": "ferromagnetic"}, "notes_on_the_results": {"notes": ["The zone's boundary is listed only where a wave doubles the cell. The softest mode there has 60% of its kinetic energy on Cr and 38% on O, and moves the atoms mostly along b.", "The forces are those of its calculated ferromagnetic order at 0 K.", "Its d or f orbitals are ordered, and how its modes split depends on which of their states the search found.", "The remaining notes are on the crystal's structure and ground state.", "The crystal's relaxation began in space group C2/m with 13 atoms in the primitive cell, and didn't keep that symmetry.", "Learned potentials relaxed some other structures of this formula and put them higher, and DFT didn't calculate them, so one may still be lower.", "In our tests on oxides of tetravalent or pentavalent Cr, so narrow a gap in r²SCAN with a U was typically a quarter of HSE06's. So it may be several times too narrow, though the only one that we could set against measurement was too wide."]}, "run_times": {"this_property": ["r²SCAN+U single point, 190 runs (spin-polarised): from 26 s (13 atoms, 384 k-points) to 2.5 min (26 atoms, 192 k-points) on 16 vCPUs, summing to 4.2 h.", "PBEsol+U single point, 10 runs (13 atoms, spin-polarised): from 6 s (36 k-points, light settings) to 16 s (64 k-points) on 4 vCPUs (AMD EPYC), summing to 1.8 min.", "PBEsol+U single point (13 atoms, 288 k-points, spin-polarised): 15 s on 16 vCPUs (AMD EPYC).", "PBEsol+U search for the lowest filling of the orbitals, 2 runs (13 atoms, 3×3×3 k-mesh, spin-polarised, light settings): 6 to 33 s each on 4 vCPUs (AMD EPYC).", "PBEsol+U relaxation, 2 runs (13 atoms, spin-polarised): 20 s (288 k-points, 2 steps) and 21 s (150 k-points, 9 steps) on 16 vCPUs (AMD EPYC).", "PBEsol+U single point with band energies, 3 runs (13 atoms, 288 k-points, spin-polarised): from 16 s (bands at 38 k-points) to 36 s (bands at 448 k-points) on 16 vCPUs, summing to 77 s.", "PBEsol+U DFPT permittivity and Born charges with their ground state (13 atoms, 288 k-points, further k-points of its own for the field's response, spin-polarised): 2.2 min on 16 vCPUs (AMD EPYC).", "phonopy, phonon spectrum and thermal properties from given force constants (13 atoms): 6 s on 4 vCPUs (AMD EPYC).", "phonopy, phonon density of states from given force constants (13 atoms): 4 s on 4 vCPUs (AMD EPYC).", "phonopy, phonon dispersion from given force constants (13 atoms): 2 s on 4 vCPUs (AMD EPYC).", "Together these used 69 vCPU-hours."]}}